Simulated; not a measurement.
{"formula": "NaPtPuO6", "space_group": "P-31c", "property": "relaxed structure and formation energy", "method": {"name": "r²SCAN", "program": "dft", "known_error": "On compounds of Pa to Cm in our tests, with or without rVV10, it missed over 50 measured formation enthalpies by 0.07 to 0.08 eV per atom and 147 volumes by 2.2% on average."}, "notes": ["A learned potential took the relaxation's first steps, and DFT finished it. No distortion of lower symmetry was looked for, except any that an order of spins or orbitals brings, so the crystal may be unstable against one.", "The values with spin–orbit coupling rest on a further run, with no atom moved and the spins started along c. All the others leave it out. With Pa to Cm we haven't tested the coupling's effect on the formation energy against measurement, and it can differ much between functionals and between programs.", "The hull is built from a list of measured and predicted phases of these elements, in the same method. Most of those were relaxed by a learned potential and then loosely by DFT, which in a few left the potential's cell as it was.", "In our tests the cohesive energies of 22 transition metals missed by 0.4 eV per atom on average, and a compound carries its elements' errors in proportion.", "In our tests the cohesive energies of Th to Cm missed by up to 1 eV per atom.", "The density takes Pu's mass number as 244.", "The formation energy is relative to bcc Na, fcc Pt, distorted δ-Pu (not its usual form, antiferromagnetic in r²SCAN, unlike the real metal) and O₂ molecules.", "Our list of phases has no other structure of this formula, so none was compared.", "A partly filled 5f shell has several states in r²SCAN, and a calculation can end in one that is up to 0.1 eV per atom above the lowest, with another gap and another ranking of the magnetic orders.", "The moments on plutonium are the spins alone, without the orbital moment, which opposes the spin and is usually as large or larger. The real moments on plutonium, and their order, may be quite different, or they may vanish.", "Plutonium has no stable isotope, so this crystal is radioactive.", "With spin–orbit coupling a gap in r²SCAN is usually too narrow, so it needn't be nearer the real one than the gap without.", "r²SCAN can choose the wrong magnetic order, or give one to a crystal that really has none."], "caution": "Some of these results are doubtful; see the notes after them.", "values": {"formation_energy_eV_per_atom": -1.685, "energy_above_hull_meV_per_atom": 110, "cohesive_energy_eV_per_atom": 4.69, "band_gap_eV": 1.01, "gap_is_direct": false, "least_direct_gap_eV": 1.13, "density_g_per_cm3": 7.58, "volume_Å3_per_atom": 13.59, "magnetic_order": "ferromagnetic", "kind_of_order_is_decided_in_this_method": false, "net_moment_μB_per_formula_unit": 1.0, "formation_energy_with_spin_orbit_eV_per_atom": -1.764, "band_gap_with_spin_orbit_eV": 0.84, "dimensions_of_bonding": 3, "is_polar": false, "nearest_neighbours_Å": {"Pt–O": 2.01, "Pu–O": 2.02, "Na–O": 2.37}, "neighbours": {"Na": "6 O at 2.37 Å [NaO₆ octahedron, angles 85 to 95°]", "Pt": "6 O at 2.01 Å [PtO₆ octahedron, angles 83 to 93°]", "Pu": "6 O at 2.02 Å [PuO₆ octahedron, angles 83 to 94°]", "O": "1 Pt at 2.01 Å, 1 Pu at 2.02 Å and 1 Na at 2.37 Å"}, "shortest_distances_of_other_pairs_Å": {"Pt–Pu": 3.02, "Na–Pt": 3.97, "Na–Pu": 3.97}, "lowest_mixture_of_other_formulas": [{"formula": "Na2Pu2O7", "space_group": "P2_1/m", "share_of_atoms": 0.611, "formation_energy_eV_per_atom": -2.595, "structure_is_by_analogy": true}, {"formula": "PtO2", "space_group": "Pnnm", "share_of_atoms": 0.333, "formation_energy_eV_per_atom": -0.625, "structure_is_from": "the Materials Project"}, {"formula": "O2", "space_group": "C2/m", "share_of_atoms": 0.056, "formation_energy_eV_per_atom": -0.028, "structure_is_from": "the Materials Project"}], "energy_above_that_mixture_meV_per_atom": 110}, "structure": {"cell": {"a": 5.227, "c": 10.336}, "sites": [["Na", "2b", 0, 0, 0], ["Pt", "2c", "1/3", "2/3", 0.25], ["Pu", "2d", "2/3", "1/3", 0.25], ["O", "12i", 0.0017, 0.3543, 0.1443]], "relaxed_in": "r²SCAN", "before_relaxation": {"source": "a calculated one from the Alexandria database", "space_group": "P-31c", "cell": {"a": 5.279, "c": 10.667}, "sites": [["Na", "2b", 0, 0, 0], ["Pt", "2c", "1/3", "2/3", 0.25], ["Pu", "2d", "2/3", "1/3", 0.25], ["O", "12i", 0.0006, 0.355, 0.1456]]}}, "notes_on_the_results": {"notes": ["The lowest orders that were compared lie within 1 meV per magnetic atom of each other, so in this method the crystal would order only below about 10 K, if at all, unless other pairs of spins couple more strongly.", "Through its 6 O, Na shares corners with 6 Pt and 6 Pu. Through its 6 O, Pt shares edges with 3 Pu, and corners with 6 Na. Through its 6 O, Pu shares edges with 3 Pt, and corners with 6 Na.", "The magnetic order is undecided, since the lowest states are too close to rank with confidence.", "The band gap runs from the top of the valence bands at Γ in the minority spin to the bottom of the conduction bands at M in the other. The least direct gap within one spin lies at Γ. r²SCAN puts the filled 5f levels of plutonium too high and the empty ones too low, so the real gap may be much wider than r²SCAN's, as it was by 1.5 to 2 eV in our tests of three dioxides."]}, "run_times": {"relaxation_and_ground_state": ["The learned potential PET-OMat, first guess at the structure, which DFT may not use (18 atoms): 9 s on 4 vCPUs (AMD EPYC).", "r²SCAN single point, 6 runs (18 atoms): from 9 s (48 k-points, light settings) to 43 s (48 k-points, spin-polarised) on 4 vCPUs (Intel Xeon), summing to 3.0 min.", "r²SCAN single point, 12 runs (spin-polarised): from 17 s (18 atoms, 196 k-points) to 2.3 min (36 atoms, 48 k-points, light settings) on 16 vCPUs, summing to 8.1 min.", "r²SCAN relaxation (18 atoms, 48 k-points, spin-polarised, 5 steps): 62 s on 16 vCPUs (Intel Xeon).", "r²SCAN single point with band energies, 2 runs (18 atoms, 196 k-points, spin-polarised): 14 s (bands at 9 k-points) and 39 s (bands at 36 k-points) on 16 vCPUs.", "r²SCAN single point with band energies (18 atoms, 32 k-points, bands at 8 k-points, spin-polarised): 37 s on 4 vCPUs (Intel Xeon).", "r²SCAN+SOC single point with band energies, 2 runs (18 atoms, 32 k-points): 33 s (bands at 8 k-points) and 8.8 min (with a search for the band edges over many further k-points) on 16 vCPUs.", "Together these used 5.4 vCPU-hours."]}}